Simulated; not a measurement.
{"property": "cleavage", "host": "Co", "host_structure": "hcp", "plane": "(1 0 -1 0)", "series": ["The cleavage of hcp Co", "The cleavage of hcp crystals on (1 0 -1 0)"], "definition": "The work of separation is the energy to part the crystal at a cut, per unit area, and so is the sum of the two new faces' energies. The rigid one moves the two sides apart with no atom relaxed, and the traction is its slope with the opening. The cut is the one with the lowest relaxed work that was found in the plane's own cell, and the lowest work also counts any wider cell that was searched. Griffith's toughness is the stress intensity at which a sharp mode-I crack on this plane releases the lowest work, by anisotropic elasticity in plane strain. It is given as a range over the directions of the crack's front. It leaves out lattice trapping and plastic flow, so a ductile metal's real toughness is far higher. The z axis is the plane's normal, so a slab's upper face is (1 0 -1 0).", "method": "PBEsol in VASP 6.6.1 (a patched build), on 16 atoms that are 17.0 Å thick, in a cell of 2.46 × 3.97 Å, with about 12.5 Å of vacuum once they're apart. The learned potential PET-OMat ranked 3 cuts of the plane's own cell, and searched the lowest for other forms, in 66 relaxations from shakes and bursts of heat. It searched 3 doubled cells and the 2×2 one likewise, for reconstructions and stepped cuts, in 558 more. PBEsol then relaxed the starts that are listed, and every value and structure here is DFT's. No atom was added or removed, and a reconstruction of a longer period would be missed. Proposed forms in which a layer peels off, or a whole dense plane of a clean face slides onto other sites, were left out, since in a metastable crystal they begin another phase. The slab's middle, with 4 of its atoms, was held as in the crystal. The rest was relaxed on 128 k-points, and the energy is on 288 k-points, with Methfessel–Paxton smearing of 0.16 eV and, where its faces differ, a dipole correction. A relaxation had that only if the slab has a gap and its two vacuum levels differ by over 1 eV. The closed cell has the same points in the plane, and its cut was opened by lengthening its third vector, with fewer points along that as it opens, which can move the curve's tail by up to 3% of the work. All values are from plane waves to 600 eV and the PAW dataset Co_sv_GW. Stresses were corrected for the basis's Pulay stress. The runs had collinear spin, from a ferromagnetic start. r²SCAN, RPBE and r²SCAN+rVV10 repeated the key energies, and the traction at PBEsol's peak, as single points on its structures, strained to their own lattices, but for r²SCAN+rVV10, which is on r²SCAN's. The other functionals had the starting moments of PBEsol's magnetic states, and tried no others. Bader's charges are from critic2. Neighbours are listed out to 2.98 Å, or to 1.22 times the nearest one's distance if that is more, and gaps are those on the k-mesh. There is no spin–orbit coupling, zero-point motion or temperature.", "known_errors": "The main method missed its check against published measurements, most of them taken from abstracts or at second hand: Griffith's toughness was off by 64% (1.3 MPa√m) at the median of 12 measured planes of metallic crystals, and too low in 9, as plastic flow adds to the real one, and the order was right in 60% of the pairs whose measurements differ by over 30%. The plane of lowest toughness was one that is seen to cleave most readily in 36 of 47 crystals. In a sample of planes, a finer k-mesh or a thicker slab moved the work by under 1%, but by 3% where a face reconstructs deeply. Single points in a second code, our DFT code, on the same structures gave most works within 2%, and all within about 4%. With dispersion a slab still attracts its images: twice the vacuum raised such functionals' works by up to 0.013 J/m², which is 3% of a layered crystal's. A harder search of the wider cells was then added wherever a wider form competes, except in metallic elements, but such a plane may have a still lower one. The traction is that of the cut of the lowest rigid work, and on the learned potential another cut's peak is over 10% lower in 4% of planes. r²SCAN overstates ferromagnetic metals' moments, so PBEsol is the main method here.", "rigid_work_of_separation_J_per_m2": {"PBEsol": 5.48, "r2SCAN": 4.8, "RPBE": 4.11, "r2SCAN+rVV10": 5.5}, "relaxed_work_of_separation_J_per_m2": {"PBEsol": 5.41, "r2SCAN": 4.72, "RPBE": 4.05, "r2SCAN+rVV10": 5.42}, "agreement_on_the_lowest_work": "The methods span 1.37 J/m², or 28% of their mean size.", "peak_traction_GPa": {"PBEsol": 37.5, "r2SCAN": 32.0, "RPBE": 29.0, "r2SCAN+rVV10": 34.1}, "agreement_on_the_traction": "The methods span 8.5 GPa, or 26% of their mean size.", "opening_at_the_peak_PBEsol_ang": 0.52, "Griffith_toughness_PBEsol_MPa_sqrt_m": [1.34, 1.38], "stiffness_along_the_normal_PBEsol_GPa": 417, "cut": {"bonds_broken_in_the_cell": "2 Co–Co of 2.44 Å, 4 Co–Co of 2.46 Å", "outermost_atoms": "1 Co on both faces", "gap_between_its_atomic_planes_ang": 1.42, "bonds_broken_per_nm2": 61.5, "rigid_work_per_broken_bond_PBEsol_eV": 0.56}, "perfect_crystal_PBEsol": {"space_group": "P6_3/mmc (194)", "conventional_cell_to_which_the_indices_refer": {"a_ang": 2.457, "c_ang": 3.969, "gamma": 120.0}, "atoms": [{"element": "Co", "neighbours_ang": "6 Co at 2.439, 6 Co at 2.457", "bader_charge_e": 0.0, "moment_muB": 1.63}]}, "rigid_opening_PBEsol": {"columns": ["opening_ang", "energy_J_per_m2", "traction_GPa", "largest_moment_muB"], "rows": ["0 | 0.0 | 0.65 | 1.63", "0.15 | 0.18 | 21.9 | 1.66", "0.3 | 0.604 | 33.1 | 1.69", "0.45 | 1.141 | 37.3 | 1.72", "0.52 | 1.406 | 37.5 | 1.74", "0.6 | 1.708 | 37.2 | 1.75", "0.8 | 2.424 | 33.5 | 1.78", "1.05 | 3.179 | 27.0 | 1.81", "1.4 | 3.986 | 19.3 | 1.83", "1.9 | 4.738 | 10.8 | 1.84", "2.6 | 5.237 | 4.11 | 1.84", "3.6 | 5.444 | 0.65 | 1.83", "apart | 5.484 | – | 1.83"]}, "starts_on_the_coarser_mesh_PBEsol": [{"start": "the rigid cut", "work_J_per_m2": 5.41, "ended": "as the one given"}, {"start": "the rigid cut", "cut": {"bonds_broken_in_the_cell": "4 Co–Co of 2.44 Å, 4 Co–Co of 2.46 Å", "outermost_atoms": "1 Co on both faces", "gap_between_its_atomic_planes_ang": 0.71}, "work_J_per_m2": 6.82}, {"start": "a shake of the best", "work_J_per_m2": 5.41}], "relaxed_slab_PBEsol": {"work_function_eV": 4.85, "moment_muB_per_cell": 25.79, "outermost_atoms_of_either_face": [{"element": "Co", "depth_ang": 0.0, "moved_outwards_ang": -0.08, "moved_sideways_ang": 0.0, "neighbours_ang": "2 Co at 2.390, 4 Co at 2.414, 2 Co at 2.457", "bader_charge_e": 0.0, "moment_muB": 1.8}, {"element": "Co", "depth_ang": 0.62, "moved_outwards_ang": 0.01, "moved_sideways_ang": 0.0, "neighbours_ang": "4 Co at 2.414, 4 Co at 2.453, 2 Co at 2.461", "bader_charge_e": -0.03, "moment_muB": 1.69}, {"element": "Co", "depth_ang": 2.05, "moved_outwards_ang": 0.0, "moved_sideways_ang": 0.0, "neighbours_ang": "2 Co at 2.390, 4 Co at 2.436, 4 Co at 2.453, 2 Co at 2.461", "bader_charge_e": 0.02, "moment_muB": 1.66}], "structure": {"cell_ang": [[2.457, 0.0, 0.0], [0.0, 3.969, 0.0], [0.0, 0.0, 28.1]], "atoms_ang": ["Co 0.000 -0.992 6.330", "Co 1.229 -2.977 6.946", "Co 1.229 -0.992 8.381", "Co 2.457 -2.977 9.079", "Co 2.457 -0.992 10.513", "Co 3.686 -2.977 11.212", "Co 3.686 -0.992 12.634", "Co 4.915 -2.977 13.344", "Co 4.915 -0.992 14.762", "Co 6.143 -2.977 15.472", "Co 6.143 -0.992 16.894", "Co 7.372 -2.977 17.593", "Co 7.372 -0.992 19.027", "Co 8.601 -2.977 19.725", "Co 8.601 -0.992 21.160", "Co 9.829 -2.977 21.776"]}}, "run_times": ["PBEsol relaxation of the crystal, in VASP (2 atoms): 621 s on 16 vCPUs (AMD EPYC).", "a search of cuts and their faces on the learned potential PET-OMat (16 atoms): 131 s on 16 vCPUs (AMD EPYC).", "PBEsol relaxation of a slab, in VASP, 2 runs (16 atoms): 2,879 to 4,631 s each on 16 vCPUs (AMD EPYC, Intel Xeon).", "PBEsol relaxation of a slab, from a shake, in VASP (16 atoms): 10,873 s on 16 vCPUs (AMD EPYC).", "PBEsol single point of a slab, in VASP, 4 runs (16 atoms): 1,172 to 3,688 s each on 16 vCPUs (AMD EPYC, Intel Xeon).", "PBEsol single point of the closed cell, in VASP (16 atoms): 4,275 s on 16 vCPUs (AMD EPYC).", "PBEsol single point of a partly opened cut, in VASP, 11 runs (16 atoms): 2,537 to 5,259 s each on 16 vCPUs (AMD EPYC, Intel Xeon).", "r²SCAN relaxation of the crystal, in VASP (2 atoms): 538 s on 16 vCPUs (AMD EPYC).", "r²SCAN single point of the closed cell, in VASP (16 atoms): 3,546 s on 16 vCPUs (Intel Xeon).", "r²SCAN single point of a slab, in VASP, 2 runs (16 atoms): 3,299 to 5,000 s each on 16 vCPUs (AMD EPYC).", "r²SCAN single point of a partly opened cut, in VASP (16 atoms): 7,336 s on 16 vCPUs (AMD EPYC).", "RPBE relaxation of the crystal, in VASP (2 atoms): 219 s on 16 vCPUs (AMD EPYC).", "RPBE single point of the closed cell, in VASP (16 atoms): 3,149 s on 16 vCPUs (AMD EPYC).", "RPBE single point of a slab, in VASP, 2 runs (16 atoms): 3,588 to 4,579 s each on 16 vCPUs (AMD EPYC).", "RPBE single point of a partly opened cut, in VASP (16 atoms): 2,864 s on 16 vCPUs (AMD EPYC).", "r²SCAN+rVV10 single point of the closed cell, in VASP (16 atoms): 3,732 s on 16 vCPUs (AMD EPYC).", "r²SCAN+rVV10 single point of a slab, in VASP, 2 runs (16 atoms): 4,809 to 4,978 s each on 16 vCPUs (AMD EPYC).", "r²SCAN+rVV10 single point of a partly opened cut, in VASP (16 atoms): 6,654 s on 16 vCPUs (AMD EPYC).", "a search of faces in a wider cell on the learned potential PET-OMat, 4 runs (32 to 64 atoms): 191 to 766 s each on 16 vCPUs (AMD EPYC, Intel Xeon).", "PBEsol phonons and stiffness of the unstrained crystal, in VASP (36 atoms): 15,939 s on 32 vCPUs (Intel Xeon)."]}